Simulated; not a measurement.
{"material": "amorphous Sn₆₆Ga₂₃Zr₁₁ oxide", "family": "amorphous oxide semiconductors", "design": {"base": "Sn", "second": "Ga", "second_percent": 23, "third": "Zr", "third_percent": 11, "fourth": null, "fourth_percent": 0}, "nominal_atomic_percent": {"Ga": 7.97, "O": 65.34, "Sn": 22.88, "Zr": 3.81}, "method": "One cell of this glass, which learned potentials quenched from the melt and DFT then relaxed. One cell's values scatter about the glass's. Springs kept the hot anions from pairing. So fast a quench leaves more disorder than a real glass has, and the composition may really crystallise or unmix. VASP then calculated the cells in r²SCAN+rVV10 at one k-point, without spin. A cell counts as relaxed if no force is over 0.15 eV/Å. A learned potential proposes how the ions follow a strain or a field, and directions in which it slides are pinned. That can leave one cell's modulus a fifth too high. The moduli are Voigt's averages, an upper bound. Neighbours are counted within 1.32 times the cation's usual distance to its three nearest anions, and their means are over the cations. The mean bond length averages each kind of bond's median. The formation energy is from the elements' crystals and molecules, whose runs had their own cutoff and k-meshes, with no correction. The electrons' responses are plain r²SCAN's. ε∞ is from our DFT code, by perturbation theory on a 3×3×3 mesh, with the cells as VASP had relaxed them. The ions' part of κ is VASP's, with Born charges from a finite field at one k-point. The spectrum is VASP's, of independent electrons on a 3×3×3 mesh, with the empty bands raised by HSE06's shift. Tauc's line is fitted where α is 30,000 to 200,000 per cm, and no gap is given where it ends well below the cells' lowest transitions. The index is at 633 nm, from our DFT code's ε∞, with that spectrum's dispersion.", "check_against_measurements": {"summary": "Against measurements on dense films and bulk glasses of oxides and oxynitrides, this method's mean error, and its root-mean-square error in a change, were: density 1% low and 5% (45 cases); Young's modulus 18% low and 21% (29 cases); index 1% high and 3% (34 cases); dielectric constant κ 3% low and 37% (76 cases); Tauc gap 13% low and 23% (31 cases, and 1 with no value). Over amorphous materials of all sorts, they were 1% high and 2% for 50 bond lengths, and 1% high and 13% for 53 coordination numbers. No formation energy or thermal conductivity was compared. Those cases had ε∞ from VASP's finite field at one k-point, so the index and κ with our DFT code's ε∞ haven't been compared with measurements.", "properties": {"density": {"bar": "met", "least_change_taken_as_resolved": "12%"}, "Young's modulus": {"bar": "missed, with an error in a change of 21% (23% among films), against a bar of 11% and 64% for predicting no change", "least_change_taken_as_resolved": "26%"}, "refractive index": {"bar": "missed, with an error in a change of 4.1% among films, against a bar of 3.5% and 19% for predicting no change", "least_change_taken_as_resolved": "7%"}, "dielectric constant κ": {"bar": "missed, with an error in a change of 37% (45% among films), against a bar of 15% and 90% for predicting no change", "least_change_taken_as_resolved": "57%"}, "mean bond length": {"bar": "missed, with an error in a change of 2.7% among films, against a bar of 2% and 22% for predicting no change", "least_change_taken_as_resolved": "4%"}, "mean coordination number": {"bar": "missed, with an error in a change of 13% (15% among films), against a bar of 10% and 69% for predicting no change", "least_change_taken_as_resolved": "17%"}}}, "atoms_in_the_cell": {"Ga": 8, "O": 66, "Sn": 23, "Zr": 4}, "density_g_per_cm3": 6.226, "youngs_modulus_gpa": 122.491, "mean_coordination": 5.743, "mean_bond_length_angstrom": 2.053, "formation_energy_ev_per_atom": -2.011, "static_dielectric_constant": 14.559, "refractive_index": 2.099, "bulk_modulus_gpa": 87.413, "shear_modulus_gpa": 48.36, "electronic_dielectric_constant": 4.227, "hse06_gap_between_levels_at_gamma_ev": 2.714, "failures": [], "structure_from_the_learned_potential": {"cubic_cell_side_angstrom": 10.786, "positions_angstrom": {"Ga": [[4.453, 10.675, 5.332], [3.696, 3.579, 1.226], [7.605, 5.977, 3.212], [5.95, 5.809, 7.78], [9.342, 9.734, 6.871], [5.6, 2.736, 8.219], [0.043, 4.852, 7.335], [6.002, 7.481, 1.284]], "O": [[2.612, 10.45, 1.296], [7.989, 7.55, 4.247], [7.628, 0.362, 10.593], [5.315, 6.388, 10.726], [5.51, 1.513, 5.061], [7.03, 1.873, 2.533], [5.069, 0.227, 1.072], [1.705, 9.436, 9.936], [2.093, 2.564, 1.668], [4.792, 7.372, 5.377], [7.555, 3.102, 10.187], [9.439, 2.323, 1.113], [10.38, 10.373, 0.33], [8.964, 10.565, 2.653], [1.82, 7.709, 6.845], [9.773, 8.234, 1.858], [7.396, 4.235, 3.999], [9.332, 3.942, 7.88], [3.868, 2.827, 7.585], [5.568, 4.383, 8.969], [10.06, 4.647, 10.778], [3.211, 9.631, 6.241], [8.306, 8.164, 6.981], [3.814, 2.213, 10.545], [7.754, 8.773, 9.754], [4.104, 5.69, 7.21], [10.484, 6.549, 7.893], [2.883, 7.152, 9.184], [10.483, 9.36, 8.299], [0.19, 7.498, 4.468], [0.709, 2.66, 10.166], [0.836, 5.12, 2.148], [3.098, 0.165, 3.953], [5.843, 10.195, 6.65], [5.722, 1.236, 9.248], [5.67, 3.634, 1.092], [4.684, 4.481, 4.724], [4.125, 2.54, 2.819], [2.96, 8.141, 3.555], [3.552, 5.4, 2.052], [5.788, 7.733, 7.678], [2.835, 4.572, 10.546], [8.532, 2.033, 4.975], [10.218, 4.7, 5.572], [1.445, 7.265, 0.884], [8.083, 9.96, 5.171], [10.637, 9.824, 5.559], [10.15, 7.486, 10.196], [2.278, 5.562, 4.832], [7.535, 5.882, 9.032], [7.767, 6.081, 1.143], [5.845, 6.534, 2.929], [2.265, 0.949, 8.921], [4.238, 8.205, 1.245], [7.131, 5.584, 6.363], [5.455, 9.648, 4.082], [9.96, 1.388, 8.53], [6.954, 2.686, 6.961], [4.634, 9.583, 9.256], [0.753, 9.685, 3.247], [8.058, 0.086, 7.669], [2.206, 2.705, 5.312], [6.982, 8.893, 1.724], [9.427, 5.641, 2.993], [1.685, 4.209, 7.684], [0.136, 2.394, 3.288]], "Sn": [[6.686, 4.909, 10.607], [6.364, 1.72, 0.544], [0.394, 5.584, 4.065], [2.243, 1.934, 3.549], [0.44, 0.184, 9.358], [6.518, 10.151, 8.837], [1.665, 8.889, 5.016], [9.46, 2.937, 9.648], [3.8, 7.755, 7.265], [3.618, 0.148, 10.315], [4.009, 6.309, 3.817], [4.172, 9.757, 2.529], [1.03, 7.836, 8.789], [8.756, 7.343, 8.728], [8.504, 9.657, 0.788], [10.005, 6.311, 1.113], [3.203, 4.194, 6.17], [7.212, 0.854, 5.976], [5.774, 3.055, 3.713], [9.019, 1.716, 3.013], [2.515, 3.044, 9.186], [3.269, 6.518, 0.329], [0.347, 3.358, 1.318]], "Zr": [[8.223, 4.025, 6.012], [9.52, 8.999, 3.908], [0.999, 9.172, 1.312], [6.619, 8.283, 5.584]]}}, "structure_relaxed_by_dft": {"cubic_cell_side_angstrom": 10.789, "positions_angstrom": {"Ga": [[4.458, 10.683, 5.34], [3.693, 3.577, 1.228], [7.614, 5.98, 3.216], [5.951, 5.805, 7.787], [9.344, 9.746, 6.875], [5.6, 2.727, 8.226], [0.041, 4.853, 7.336], [6.021, 7.475, 1.277]], "O": [[2.618, 10.452, 1.302], [8.001, 7.552, 4.252], [7.636, 0.373, 10.609], [5.311, 6.389, 10.713], [5.523, 1.518, 5.06], [7.036, 1.887, 2.53], [5.069, 0.232, 1.082], [1.712, 9.439, 9.946], [2.082, 2.54, 1.657], [4.788, 7.372, 5.381], [7.549, 3.103, 10.196], [9.453, 2.322, 1.104], [10.385, 10.374, 0.327], [8.976, 10.58, 2.652], [1.811, 7.713, 6.847], [9.778, 8.245, 1.857], [7.404, 4.237, 4.005], [9.329, 3.94, 7.889], [3.867, 2.818, 7.576], [5.557, 4.376, 8.985], [10.056, 4.662, 10.786], [3.21, 9.63, 6.24], [8.301, 8.174, 6.987], [3.82, 2.213, 10.546], [7.755, 8.778, 9.757], [4.1, 5.687, 7.216], [10.485, 6.553, 7.898], [2.87, 7.147, 9.185], [10.504, 9.376, 8.295], [0.198, 7.496, 4.451], [0.713, 2.682, 10.156], [0.859, 5.12, 2.149], [3.112, 0.164, 3.95], [5.85, 10.198, 6.659], [5.718, 1.217, 9.25], [5.668, 3.642, 1.106], [4.69, 4.482, 4.731], [4.115, 2.544, 2.829], [2.965, 8.142, 3.555], [3.557, 5.399, 2.051], [5.788, 7.738, 7.679], [2.821, 4.574, 10.547], [8.535, 2.03, 4.972], [10.219, 4.697, 5.568], [1.435, 7.26, 0.874], [8.089, 9.969, 5.174], [10.645, 9.819, 5.561], [10.145, 7.497, 10.194], [2.279, 5.557, 4.836], [7.534, 5.879, 9.043], [7.76, 6.096, 1.139], [5.844, 6.532, 2.932], [2.265, 0.952, 8.922], [4.244, 8.202, 1.246], [7.137, 5.585, 6.367], [5.464, 9.644, 4.093], [9.952, 1.386, 8.547], [6.96, 2.683, 6.966], [4.627, 9.573, 9.268], [0.761, 9.703, 3.25], [8.056, 0.091, 7.681], [2.212, 2.699, 5.301], [6.985, 8.902, 1.734], [9.438, 5.629, 2.974], [1.689, 4.206, 7.678], [0.127, 2.42, 3.296]], "Sn": [[6.683, 4.908, 10.617], [6.362, 1.724, 0.549], [0.395, 5.579, 4.062], [2.236, 1.92, 3.541], [0.442, 0.191, 9.362], [6.51, 10.137, 8.832], [1.666, 8.893, 5.013], [9.457, 2.939, 9.66], [3.796, 7.746, 7.267], [3.619, 0.144, 10.324], [4.009, 6.309, 3.817], [4.189, 9.752, 2.531], [1.024, 7.844, 8.792], [8.751, 7.341, 8.727], [8.503, 9.666, 0.788], [10.025, 6.329, 1.11], [3.205, 4.188, 6.167], [7.22, 0.855, 5.981], [5.774, 3.058, 3.712], [9.02, 1.728, 3.009], [2.521, 3.047, 9.181], [3.271, 6.517, 0.327], [0.352, 3.373, 1.309]], "Zr": [[8.227, 4.018, 6.015], [9.522, 9.012, 3.909], [1.003, 9.179, 1.313], [6.616, 8.282, 5.583]]}}, "run_times": ["r²SCAN response to a field in our DFT code, 4 runs (101 atoms): 28 to 33 s each on one H100."]}